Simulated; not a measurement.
{"material": "amorphous In₄₇Sn₂₈Al₁₈Zn₇ oxide", "family": "amorphous oxide semiconductors", "design": {"base": "In", "second": "Sn", "second_percent": 28, "third": "Al", "third_percent": 18, "fourth": "Zn", "fourth_percent": 7}, "nominal_atomic_percent": {"Al": 6.91, "In": 18.04, "O": 61.61, "Sn": 10.75, "Zn": 2.69}, "method": "One cell of this glass, which learned potentials quenched from the melt and DFT then relaxed. One cell's values scatter about the glass's. Springs kept the hot anions from pairing. So fast a quench leaves more disorder than a real glass has, and the composition may really crystallise or unmix. VASP then calculated the cells in r²SCAN+rVV10 at one k-point, without spin. A cell counts as relaxed if no force is over 0.15 eV/Å. A learned potential proposes how the ions follow a strain or a field, and directions in which it slides are pinned. That can leave one cell's modulus a fifth too high. The moduli are Voigt's averages, an upper bound. Neighbours are counted within 1.32 times the cation's usual distance to its three nearest anions, and their means are over the cations. The mean bond length averages each kind of bond's median. The formation energy is from the elements' crystals and molecules, whose runs had their own cutoff and k-meshes, with no correction. The electrons' responses are plain r²SCAN's. ε∞ is from our DFT code, by perturbation theory on a 3×3×3 mesh, with the cells as VASP had relaxed them. The ions' part of κ is VASP's, with Born charges from a finite field at one k-point. The spectrum is VASP's, of independent electrons on a 3×3×3 mesh, with the empty bands raised by HSE06's shift. Tauc's line is fitted where α is 30,000 to 200,000 per cm, and no gap is given where it ends well below the cells' lowest transitions. The index is at 633 nm, from our DFT code's ε∞, with that spectrum's dispersion.", "check_against_measurements": {"summary": "Against measurements on dense films and bulk glasses of oxides and oxynitrides, this method's mean error, and its root-mean-square error in a change, were: density 1% low and 5% (45 cases); Young's modulus 18% low and 21% (29 cases); index 1% high and 3% (34 cases); dielectric constant κ 3% low and 37% (76 cases); Tauc gap 13% low and 23% (31 cases, and 1 with no value). Over amorphous materials of all sorts, they were 1% high and 2% for 50 bond lengths, and 1% high and 13% for 53 coordination numbers. No formation energy or thermal conductivity was compared. Those cases had ε∞ from VASP's finite field at one k-point, so the index and κ with our DFT code's ε∞ haven't been compared with measurements.", "properties": {"density": {"bar": "met", "least_change_taken_as_resolved": "12%"}, "Young's modulus": {"bar": "missed, with an error in a change of 21% (23% among films), against a bar of 11% and 64% for predicting no change", "least_change_taken_as_resolved": "26%"}, "refractive index": {"bar": "missed, with an error in a change of 4.1% among films, against a bar of 3.5% and 19% for predicting no change", "least_change_taken_as_resolved": "7%"}, "dielectric constant κ": {"bar": "missed, with an error in a change of 37% (45% among films), against a bar of 15% and 90% for predicting no change", "least_change_taken_as_resolved": "57%"}, "mean bond length": {"bar": "missed, with an error in a change of 2.7% among films, against a bar of 2% and 22% for predicting no change", "least_change_taken_as_resolved": "4%"}, "mean coordination number": {"bar": "missed, with an error in a change of 13% (15% among films), against a bar of 10% and 69% for predicting no change", "least_change_taken_as_resolved": "17%"}}}, "atoms_in_the_cell": {"Al": 7, "In": 19, "O": 64, "Sn": 11, "Zn": 3}, "density_g_per_cm3": 6.28, "youngs_modulus_gpa": 123.307, "mean_coordination": 5.475, "mean_bond_length_angstrom": 2.08, "formation_energy_ev_per_atom": -2.008, "static_dielectric_constant": 15.158, "refractive_index": 2.083, "bulk_modulus_gpa": 112.649, "shear_modulus_gpa": 46.794, "electronic_dielectric_constant": 4.14, "hse06_gap_between_levels_at_gamma_ev": 2.337, "failures": [], "structure_from_the_learned_potential": {"cubic_cell_side_angstrom": 10.914, "positions_angstrom": {"Al": [[0.507, 7.151, 8.895], [8.659, 6.482, 6.675], [5.464, 10.491, 2.19], [5.784, 2.393, 9.246], [1.687, 4.737, 10.841], [0.96, 5.425, 3.094], [1.387, 9.771, 1.73]], "In": [[1.189, 10.268, 9.112], [5.511, 8.087, 7.074], [3.216, 0.486, 4.04], [9.278, 1.801, 10.608], [10.794, 1.065, 5.976], [9.521, 5.94, 1.388], [6.365, 7.55, 1.067], [1.288, 2.355, 1.843], [2.675, 7.621, 0.364], [10.218, 8.387, 3.964], [5.237, 3.618, 6.271], [7.842, 4.441, 9.467], [3.637, 7.774, 3.887], [1.91, 3.385, 5.144], [4.383, 0.515, 7.211], [5.994, 2.175, 3.654], [6.009, 10.354, 9.774], [8.731, 9.406, 7.351], [9.049, 3.62, 4.32]], "O": [[7.906, 2.431, 2.762], [1.059, 6.458, 10.436], [3.269, 5.417, 0.734], [5.131, 3.766, 10.179], [2.861, 4.872, 9.122], [7.468, 7.399, 7.615], [1.851, 0.385, 2.411], [0.79, 4.579, 1.53], [1.276, 2.976, 7.236], [9.215, 5.515, 8.107], [2.613, 5.926, 3.501], [1.706, 1.37, 5.133], [6.727, 6.08, 10.299], [3.324, 4.539, 6.085], [0.437, 10.206, 7.083], [8.111, 5.479, 5.363], [8.343, 0.052, 0.89], [8.54, 7.66, 0.508], [4.719, 6.285, 7.944], [4.586, 7.501, 10.564], [6.463, 1.063, 8.111], [9.675, 3.123, 6.331], [5.851, 9.542, 0.814], [5.715, 7.456, 5.058], [3.42, 10.173, 5.811], [5.208, 6.485, 2.516], [4.527, 1.024, 2.366], [10.54, 9.474, 1.821], [10.701, 6.717, 2.862], [6.829, 9.684, 6.252], [1.247, 8.867, 4.475], [1.825, 8.202, 8.25], [9.966, 1.633, 4.154], [5.43, 3.482, 1.92], [0.788, 5.897, 7.591], [9.575, 7.87, 6.043], [4.771, 9.608, 8.264], [6.682, 3.64, 7.912], [9.06, 0.482, 6.947], [10.065, 8.221, 9.197], [2.534, 0.76, 8.546], [10.293, 1.773, 1.475], [2.761, 3.224, 3.139], [4.289, 2.561, 7.965], [7.497, 7.801, 3.086], [2.549, 2.833, 0.127], [0.255, 4.381, 4.316], [8.042, 5.063, 2.715], [9.209, 2.769, 8.74], [9.012, 4.375, 0.241], [7.284, 2.529, 10.46], [4.606, 1.723, 5.248], [5.406, 4.519, 4.313], [6.845, 0.099, 3.217], [0.668, 3.69, 9.693], [8.924, 9.956, 4.119], [4.882, 9.466, 3.527], [10.337, 0.066, 9.92], [7.146, 2.704, 5.417], [1.701, 9.453, 10.912], [3.128, 7.476, 6.002], [7.869, 9.488, 9.417], [4.958, 1.119, 10.243], [2.553, 8.497, 2.212]], "Sn": [[1.858, 9.039, 6.326], [9.435, 9.487, 0.029], [6.75, 6.044, 3.964], [7.967, 2.111, 7.16], [8.975, 0.642, 2.735], [10.633, 4.047, 7.923], [6.898, 9.289, 4.34], [2.47, 2.717, 8.935], [2.815, 5.971, 7.328], [4.706, 5.616, 9.913], [4.033, 4.758, 2.604]], "Zn": [[8.038, 7.42, 9.456], [7.359, 3.614, 1.3], [4.377, 2.268, 0.742]]}}, "structure_relaxed_by_dft": {"cubic_cell_side_angstrom": 10.899, "positions_angstrom": {"Al": [[0.594, 7.133, 9.012], [8.688, 6.483, 6.703], [5.487, 10.42, 2.161], [5.772, 2.405, 9.173], [1.708, 4.675, 10.837], [1.041, 5.47, 3.096], [1.33, 9.802, 1.854]], "In": [[1.273, 10.172, 9.187], [5.585, 8.091, 7.084], [3.126, 0.463, 4.072], [9.257, 1.721, 10.457], [10.715, 0.462, 5.457], [9.528, 5.942, 1.406], [6.278, 7.55, 0.903], [1.232, 2.418, 1.893], [2.623, 7.535, 0.699], [10.009, 8.343, 3.913], [5.22, 3.555, 6.206], [7.66, 4.456, 9.434], [3.746, 7.767, 4.043], [1.779, 3.283, 5.183], [4.313, 0.452, 7.149], [6.002, 2.149, 3.608], [6.089, 10.432, 9.699], [8.843, 9.43, 7.401], [9.078, 3.708, 4.321]], "O": [[7.951, 2.5, 2.746], [1.112, 6.415, 10.542], [3.32, 5.333, 0.736], [5.372, 3.94, 10.034], [2.845, 4.83, 9.107], [7.525, 7.472, 7.59], [1.748, 0.469, 2.468], [0.807, 4.559, 1.561], [1.36, 3.21, 7.268], [9.133, 5.519, 8.173], [2.725, 5.999, 3.299], [1.745, 1.256, 5.384], [6.653, 6.26, 10.103], [3.339, 4.499, 5.955], [0.294, 10.072, 7.23], [8.043, 5.464, 5.457], [8.331, 0.071, 0.846], [8.459, 7.687, 0.658], [4.535, 6.407, 7.884], [4.426, 7.521, 10.625], [6.51, 1.069, 8.078], [9.631, 3.262, 6.299], [5.872, 9.565, 0.727], [5.462, 7.182, 5.179], [3.381, 9.858, 5.7], [5.423, 6.427, 2.456], [4.452, 0.893, 2.403], [10.466, 9.509, 1.875], [10.815, 6.797, 2.778], [6.837, 9.677, 6.256], [0.754, 9.488, 4.588], [1.853, 8.195, 8.294], [10.221, 1.815, 3.938], [5.416, 3.356, 1.84], [0.723, 5.905, 7.697], [9.656, 7.848, 6.063], [4.808, 9.622, 8.241], [6.686, 3.616, 7.775], [9.047, 0.473, 6.72], [10.085, 8.111, 9.367], [2.502, 0.722, 8.477], [10.294, 1.813, 1.299], [2.764, 3.201, 3.196], [4.276, 2.54, 7.942], [7.824, 7.835, 3.567], [2.557, 2.804, 0.122], [0.307, 4.514, 4.359], [8.135, 5.114, 2.813], [9.186, 2.74, 8.68], [8.853, 4.483, 0.215], [7.279, 2.462, 10.402], [4.615, 1.575, 5.256], [5.46, 4.428, 4.224], [6.877, 0.182, 3.097], [0.63, 3.648, 9.724], [9.023, 10.231, 4.142], [5.173, 9.262, 3.462], [10.371, 10.89, 9.91], [7.15, 2.624, 5.328], [1.706, 9.383, 0.156], [2.458, 7.223, 5.736], [7.932, 9.492, 9.394], [4.919, 1.156, 10.181], [2.54, 8.623, 2.493]], "Sn": [[1.651, 8.945, 6.31], [9.421, 9.451, 0.07], [6.778, 6.072, 4.027], [8.021, 2.122, 7.067], [9.052, 0.788, 2.61], [10.572, 4.052, 7.946], [7.054, 9.509, 4.353], [2.451, 2.679, 8.908], [2.704, 5.855, 7.228], [4.608, 5.695, 9.831], [4.108, 4.701, 2.593]], "Zn": [[8.161, 7.371, 9.443], [7.354, 3.581, 1.246], [4.295, 2.106, 0.786]]}}, "run_times": ["r²SCAN response to a field in our DFT code, 4 runs (99 to 104 atoms): 25 to 33 s each on one H100."]}